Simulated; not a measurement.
{"film": "amorphous In–Ga–Zn oxide (In:Ga:Zn = 5:1:3)", "defect": "one added H", "method": "Plane-wave PAW DFT in VASP 6.6.1, with the potentials In_d, Ga_d_GW, Zn, O and H, at 450 eV, in a periodic amorphous cell of about 72 metal atoms, made self-consistent at the one k-point (¼, ¼, ¼). Each run begins with a rough one in PBEsol, which in a charged cell gives a BRMIX warning, as it starts from neutral atoms. Every run is a single point at a structure that r²SCAN relaxed in our DFT code, in a cell that a learned potential had quenched. A defect's structure is a minimum from a search about one site. It needn't be the lowest there, nor its charge the stable one. The cell has one defect for about 100 O, and a uniform background cancels any charge. Its O are matched to the perfect film's by the least movement, which also names any vacant site, and a distance from the defect is from the nearest of that site and its H. r²SCAN and LAK are meta-GGAs, and HSE06 is a screened hybrid. A shift is a core electron's binding energy, as XPS sees it, less its element's mean in the perfect cell. An initial-state shift has no hole, and is that of the depth of r²SCAN's 1s level, for the metals too. A shift with the hole comes from the cost in total energy of taking an electron from one atom's O 1s, In 3d, Ga 2p or Zn 2p shell and out of the cell, while the valence electrons relax, without spin, and the atoms and the other core electrons are held. That cost less the 1s level's depth is set against its mean over eight O, or two atoms of that metal, drawn at random from the perfect cell, and the difference is added to the initial-state shift. A defect's cell is aligned with the perfect one on the levels of the half of the atoms that lie furthest from the defect. The atoms described are any hydroxyl's O, the nearest metal to any H on metal and, where electrons are trapped, the nearby metal or pair of metals whose spheres gain most s electrons in r²SCAN. Beside an H, those must also match the metals that hold the electrons in our DFT code. If that leaves no O or no metal, the most changed one is added, which is that within 4 Å whose 1s level the defect moves most, up or down. In, Ga and Zn count as bonded to O within 2.65, 2.35 and 2.5 Å, and to H within 2.45, 2.2 and 2.25, and H to O within 1.3.", "film's_making": "The film is modelled by 6 cubic, periodic and stoichiometric cells of 168 atoms, with no surface and no hydrogen of their own. A learned potential cooled each from a melt, at 10 K/ps from 1,900 to 700 K, at no pressure. 2 more of this film's cells were dropped for beginning to crystallise. r²SCAN relaxed the cells to zero pressure, though a cube keeps a shear stress of about 1 GPa, and aged them: it put a vacancy (neutral, and +2) or a proton at each O, or a hydride beside each metal atom, relaxed, undid that and relaxed again, and kept any form that was over 0.04 eV lower with no O–O or metal–metal bond. A wider search can still find lower ones. A sputtered or ALD film isn't made so, and its structure may differ.", "known_errors": "An initial-state shift can have the wrong sign beside a defect: in our first 450 or so defects, r²SCAN's hole added 0.4 to 1.0 eV at a hydroxyl, and took 0.3 to 1.0 eV from a metal with trapped electrons, 0.2 ± 0.1 from a hydride's metal and 0.1 ± 0.2 from an O beside a vacancy. Beside a charged defect that was alone, with no free carriers, the shifts would be roughly 0.2 eV higher for each positive charge and lower for each negative one, which can be 100% of them, and that isn't added. The few drawn atoms leave the zero of the shifts with a hole unsure by about 0.04 eV, or 8% of a shift of 0.5 eV. In five defects' cells, a cutoff of 600 eV or four k-points moved r²SCAN's shifts by at most 0.01 eV, or 2% of their mean size. Between gases, such shifts were within about 5% of those of PySCF with all electrons, though each metal had only two or three gases. No larger cell was tried, and no second code has repeated a film.", "lab_check": "Against hydroxyls' measured O 1s shifts in eight crystalline hydroxides and oxyhydroxides, r²SCAN's were 14% (0.16 eV) off on average, mostly too small, which passes our bar of 25%. LAK's and HSE06's were 12% off. In amorphous InGaZnO₄, ZnGa₂O₄ and ZnAl₂O₄, seven separations of O 1s from a metal's line, less the same in that metal's own oxide, were 92% (0.23 eV) off in r²SCAN, which misses that bar, though the sources themselves scatter by 0.1 to 0.3 eV. The shifts of metal–metal bonds in GaSe and InSe had the right sign and were 33% too small, but are too few for a test. No shift at a vacancy or a hydride was checked.", "series": "XPS shifts: added H atoms in amorphous In–Ga–Zn oxide (In:Ga:Zn = 5:1:3)", "cell": {"name": "cell 5, site 160", "atoms_with_no_defect": "In40 Ga8 Zn24 O96", "side_Å": 12.97, "film's_density_g/cm³": 6.31}, "charge": "+1", "hydrogen_is": "a hydroxyl", "atoms_within_4_Å_of_the_defect_or_described_below,_by_their_numbers_in_this_cell,_xyz_in_Å": "H 168: 0.00 0.00 0.00; O 126: -0.17 -0.37 -0.91; O 112: -0.31 1.35 0.94; Ga 41: -0.39 -2.23 -0.96; In 14: -1.72 1.10 -1.36; Zn 63: -0.80 0.72 2.67; In 6: 1.53 2.23 1.16; In 3: 1.44 1.36 -2.33; O 152: -1.97 -2.43 0.06; O 153: 2.57 1.83 -0.68; O 147: 0.97 -2.28 2.10; O 82: 3.10 -0.99 -0.04; O 72: -0.35 2.32 -2.37; O 115: 1.01 -3.31 -0.59; O 160: -3.47 0.12 -0.61; O 85: 1.37 -0.37 -3.36; O 118: 2.66 0.87 2.40; Zn 69: -1.43 3.15 1.33; O 132: -2.23 3.06 -0.55; O 88: -0.74 -2.61 -2.73; O 134: -2.03 0.08 -3.28; In 32: 3.05 -1.52 1.95", "about_this_form": ["The film doesn't go back once this defect is undone, so its changes include a lasting rearrangement."], "atoms": [{"line": "O 1s of atom 126", "is": "a hydroxyl's O", "neighbours_(and_how_many_O_each_metal_has)": "Ga at 1.87 Å (4 O), In at 2.18 Å (5 O); H at 0.990 Å", "from_the_defect_Å": 0.99, "in_the_perfect_film": "Ga at 1.85 Å (4 O), In at 2.15 Å (6 O), In at 2.20 Å (5 O)", "moved_from_there_Å": 0.32, "initial-state_shift_in_r²SCAN_eV": 0.98, "of_which_the_change_from_the_perfect_film_eV": 0.81, "shift_with_the_hole_eV": {"r²SCAN": 1.72, "LAK": 1.85, "HSE06": 1.76}}, {"line": "Ga 2p of atom 41", "is": "the most changed metal within 4 Å", "neighbours": "O at 1.80, 1.85, 1.87 and 1.89 Å; nearest metal Ga at 3.25 Å", "from_the_defect_Å": 2.45, "in_the_perfect_film": "O at 1.81, 1.85, 1.88 and 1.89 Å; nearest metal Ga at 3.30 Å", "moved_from_there_Å": 0.14, "initial-state_shift_in_r²SCAN_eV": 0.28, "of_which_the_change_from_the_perfect_film_eV": 0.17, "shift_with_the_hole_eV": {"r²SCAN": 0.3, "LAK": 0.32, "HSE06": 0.32}}], "other_atoms_within_4_Å": {"columns": "the atom (and its neighbours), its distance from the defect in Å, its initial-state shift in r²SCAN, and the change in that from the perfect film, in eV", "rows": ["O 112 (InZn2, was In2Zn2) 1.67 0.25 0.01", "In 14 (5 O, was 6 O) 2.45 0.37 -0.08", "Zn 63 (4 O) 2.87 0.51 0.13", "In 6 (5 O) 2.94 0.23 -0.10", "In 3 (4 O) 3.06 0.03 -0.06", "O 152 (InGa2) 3.13 0.62 0.03", "O 153 (In4) 3.23 0.39 0.16", "O 147 (In3) 3.25 -0.43 -0.03", "O 82 (In3, was In4) 3.26 -0.32 -0.63", "O 72 (In2Zn, was In3Zn) 3.34 -0.27 -0.39", "O 115 (In2Ga) 3.51 -0.30 0.14", "O 160 (In2GaZn) 3.53 0.85 -0.13", "O 85 (In2Zn) 3.65 -0.33 0.05", "O 118 (In4) 3.68 0.08 -0.12", "Zn 69 (5 O) 3.70 0.03 0.07", "O 132 (InZn3) 3.82 -0.03 0.01", "O 88 (In2Ga, was In3Ga) 3.85 0.20 -0.12", "O 134 (In4) 3.86 0.18 0.03", "In 32 (6 O) 3.92 -0.38 0.07"]}, "initial-state_shifts_in_r²SCAN_of_the_cell's_95_O_other_than_a_hydroxyl's": {"mean_change_from_the_perfect_film_of_the_13_within_4_Å_eV": -0.08, "greatest_eV": {"here": 0.85, "at_the_same_sites_in_the_perfect_film": 0.98}, "number_over_+0.8_eV": {"here": 1, "at_the_same_sites_in_the_perfect_film": 2}}, "rough_addition_to_the_shifts_beside_the_defect_if_it_were_alone,_with_no_background_or_free_carriers,_as_a_point_charge_in_the_film's_calculated_static_permittivity_eV": 0.18, "mean_seconds_for_one_hole_on_16_vCPUs,_with_the_last_two_starting_from_r²SCAN's_orbitals": {"the start in PBEsol": 252, "r²SCAN": 458, "LAK": 540, "HSE06": 2814}, "run_times": ["r²SCAN ground state, with core levels and field gradients, in VASP, 2 runs (168 to 169 atoms): 496 to 848 s each on 16 vCPUs (Intel Xeon).", "single points with a core hole in r²SCAN, then LAK, then HSE06, in VASP, 2 runs (169 atoms): 3,258 to 4,873 s each on 16 vCPUs (AMD EPYC, Intel Xeon).", "LAK ground state, with core levels and field gradients, in VASP (169 atoms): 590 s on 16 vCPUs (AMD EPYC).", "HSE06 ground state, with core levels and field gradients, in VASP (169 atoms): 2,202 s on 16 vCPUs (AMD EPYC)."]}